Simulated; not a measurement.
{"formula": "CuGa3As2Se2", "space_group": "P-4m2", "property": "point defect", "of": {"defect": "Si on Ga's site", "site": ["Ga", "1d", 0, 0, 0.5]}, "method": {"name": "r²SCAN supercell at one k-point, searched from several starting structures in PBEsol, corrected for its size, and set against HSE06's band edges", "program": "VASP 6.6.1, with our DFT code for the band edges and the permittivity, and pydefect 0.10.1 for the correction", "known_error": "Twenty donors' levels were 0.15 eV from measured ones on average, but the seven deeper than 0.1 eV were 0.4 off and the worst 1.4; formation energies were 0.5 eV off for Schottky and Frenkel pairs, nearly all in halides, and a like calculation of neutral oxygen vacancies was 0.8 eV off."}, "notes": ["The remaining notes are on the crystal's structure and ground state.", "r²SCAN puts Cu's and Ag's filled d levels too high, so such a compound's gap is typically 0.6 to 1.1 eV too narrow, and can close."], "caution": "Some of these results are doubtful; see the notes after them.", "values": {"host_band_gap_eV": 0.97, "stable_charges": [1, 0], "transition_levels": [{"charges": "+1/0", "above_valence_band_eV": 0.96, "below_conduction_band_eV": 0.01, "kind": "shallow donor"}], "formation_energy_with_fermi_level_at_valence_band_top_eV": {"+1": -0.09, "0": 0.87}, "formation_energy_with_fermi_level_in_mid_gap_eV": 0.39, "growth_for_these_energies": {"favours_the_defect": "most", "chemical_potentials_from_elements_at_0_K_eV": {"Si": -0.04, "Ga": -0.7}, "in_equilibrium_with": ["the phases into which the crystal would decompose, in its place", "solid CuGaSe₂ from the Materials Project", "solid SiAs (structure by analogy)"]}}, "structure": {"cell": {"a": 3.976, "c": 11.282}, "sites": [["Cu", "1a", 0, 0, 0], ["Ga", "1d", 0, 0, 0.5], ["Ga", "2f", 0.5, 0.5, 0.2484], ["As", "2g", 0, 0.5, 0.3737], ["Se", "2g", 0, 0.5, 0.8801]], "relaxed_in": "r²SCAN", "starting_structure": "a calculated one, made by putting other elements into a structure from the Materials Project or the Crystallography Open Database and relaxing it with the learned potential PET-OMat"}, "ground_state": {"method": "r²SCAN", "program": "our DFT code", "energy_above_hull_meV_per_atom": 9, "magnetic_order": "none"}, "notes_on_the_results": {"notes": ["Charges from +1 to −1 were calculated, in a supercell of 64 atoms whose images lie 11.2 Å apart. There, at one mean-value k-point, away from Γ, VASP relaxed ten defect structures with PBEsol, and then, with r²SCAN, the best at each charge that the defect held. A relaxation stops, often at its first step in the second functional, once it is predicted to gain under 4 meV more in the first or 8 meV in the second, and that gain is counted. One that runs out of steps may have up to 50 meV left. The size correction (after Kumagai and Oba) uses a static permittivity of 11.5 to 12.3 by axis, from our DFT code's perturbation theory with r²SCAN. That functional gives this crystal a direct gap of only 0.30 eV, so the permittivity is a rough one, from a coarse k-mesh that avoids the points of high symmetry. Of two sites it is on the one that is lowest at a charge of +1, by 0.12 eV in PBEsol. Its other charges were started only there, and on another site its levels may differ.", "Aligned by the mean electrostatic potential, HSE06's valence-band top lies 0.48 eV below r²SCAN's, and its conduction-band bottom 0.21 eV above r²SCAN's, whose gap is 0.29 eV with the supercell's settings. Unless it is said below, a deep level stays put while those edges move, so its depth changes by that edge's shift.", "The level (+1/0) is shallow: no deeper state of its electron was found by a search that began in PBEsol, and a hydrogen-like model with a calculated band mass of 0.083 free-electron masses binds it by under 0.01 eV.", "At a charge of +1, it has 4 As at 2.39 Å, where Ga had 4 As at 2.45 Å.", "These energies put the crystal 9 meV per atom above its competing phases of other formulas, which is within the functional's error, so it is taken as level with them, which narrows the chemical potentials' range or fixes them.", "With the Fermi level at the valence-band top, the formation energy is 2.98 eV at a charge of −1. By these runs that charge is never stable, and in a larger cell the defect may not keep it.", "With the Fermi level less than 0.09 eV above the valence-band top its energy is below zero, so it would form until it had pushed the Fermi level back.", "With so narrow a gap in r²SCAN the bands are far from parabolic, so the band mass is rough, and so is a shallow level's depth. Only the nearest neighbours are listed, so longer bonds may be left out."]}, "run_times": {"this_property": ["Our DFT code, r²SCAN single point (8 atoms, 50 k-points): 9 s on 4 vCPUs (AMD EPYC).", "Our DFT code, HSE06 single point with band energies, 2 runs (8 atoms, 147 k-points): 71 s (bands at 2 k-points) and 2.4 min (bands at 5 k-points) on 16 vCPUs (AMD EPYC).", "Our DFT code, HSE06 single point (8 atoms, 147 k-points): 47 s on 16 vCPUs (AMD EPYC).", "Our DFT code, r²SCAN single point with band energies (8 atoms, 150 k-points, bands at 4 k-points): 14 s on 4 vCPUs (AMD EPYC).", "Our DFT code, r²SCAN DFPT permittivity and Born charges with their ground state (8 atoms, 50 k-points): 4.5 min on 4 vCPUs (AMD EPYC).", "Our DFT code, r²SCAN DFPT Γ-point phonons with their ground state (8 atoms, 50 k-points): 24 min on 4 vCPUs (AMD EPYC).", "pydefect, finite-size charge corrections, 9 runs: 2 to 3 s each on 4 vCPUs, summing to 20 s.", "Its runs, timed or not, include those on the perfect crystal, and any on an element, but not those behind its hull of competing phases."]}}